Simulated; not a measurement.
{"formula": "CaSc2TiO6", "space_group": "R3", "property": "point defect", "of": {"defect": "La on Ca's site"}, "method": {"name": "r²SCAN supercell at one k-point, searched from several starting structures in PBEsol, relaxed in VASP, given its energies by single points in our DFT code, corrected for its size, and set against HSE06's band edges", "program": "VASP 6.6.1 for the supercells' structures, with our DFT code for their energies, our DFT code for the band edges and the permittivity, and pydefect 0.10.1 for the correction", "known_error": "Twenty donors' levels were 0.15 eV from measured ones on average, but the seven deeper than 0.1 eV were 0.4 off and the worst 1.4; formation energies were 0.5 eV off for Schottky and Frenkel pairs, nearly all in halides, and a like calculation of neutral oxygen vacancies was 0.8 eV off. All those tests but the oxygen vacancies' had VASP's energies for the supercells, and not our DFT code's. The cells weren't relaxed again in our DFT code, which would usually change the energies only slightly. A capture's relaxation and emission peak are more sensitive to that."}, "notes": ["Charges from +1 to −1 were calculated, in a supercell of 60 atoms whose images lie 9.5 Å apart. There, at one mean-value k-point, away from Γ, VASP relaxed ten defect structures with PBEsol, and then, with r²SCAN, the best at each charge that the defect held. A relaxation stops, often at its first step in the second functional, once it is predicted to gain under 4 meV more in the first or 8 meV in the second, and that gain is counted. One that runs out of steps may have up to 50 meV left. The size correction (after Kumagai and Oba) uses a static permittivity of 21 to 22 by axis.", "Only the nearest neighbours are listed, so longer bonds may be left out. In such a compound of Ti, HSE06's gap may be too wide as well as too narrow, and the levels' depths err with it. The edges' error also passes into the formation energies of charged states, and of those with a shallow or localised carrier.", "The remaining notes are on the crystal's structure and ground state.", "In a wide-gap oxide of Ti, V, Nb, Ta, Mo or W, the gap in r²SCAN is typically 0 to 15% below the measured edge of absorption, by our tests."], "caution": "Some of these results are doubtful; see the notes after them.", "values": {"host_band_gap_eV": 5.21, "stable_charges": [1, 0], "further_charges_may_be_stable": true, "transition_levels": [{"charges": "+1/0", "above_valence_band_eV": 4.18, "below_conduction_band_eV": 1.02, "kind": "electron localised at the defect"}], "formation_energy_with_fermi_level_at_valence_band_top_eV": {"+1": -3.17, "0": 1.01}, "formation_energy_with_fermi_level_in_mid_gap_eV": -0.57, "growth_for_these_energies": {"favours_the_defect": "most", "chemical_potentials_from_elements_at_0_K_eV": {"La": -3.8, "Ca": -2.93}, "in_equilibrium_with": ["the phases into which the crystal would decompose, in its place", "solid CaTiO₃ from the Materials Project", "solid Ca₉LaTi₁₀O₃₀ from the Materials Project"]}, "unpaired_electrons": {"+1": 0, "0": 1}, "capture_of_a_carrier": {"charge_before": 0, "captures": "hole", "zero_phonon_line_eV": 4.18, "relaxation_energy_eV": 0.93, "mean_phonon_energy_meV": 71, "huang_rhys_factor": 13.2, "classical_barrier_to_nonradiative_capture_eV": 2.83, "emission_peak_if_radiative_eV": 3.25, "emission_width_at_300_K_eV": 0.65}}, "structure": {"cell": {"a": 5.356, "c": 14.302}, "sites": [["Ca", "3a", 0, 0, 0], ["Sc", "3a", 0, 0, 0.2195], ["Sc", "3a", 0, 0, 0.7236], ["Ti", "3a", 0, 0, 0.5177], ["O", "9b", 0.0182, 0.3345, 0.1246], ["O", "9b", 0.0786, 0.7088, 0.2828]], "relaxed_in": "r²SCAN", "starting_structure": "a calculated one from the Alexandria database"}, "ground_state": {"method": "r²SCAN", "program": "our DFT code", "energy_above_hull_meV_per_atom": 74, "magnetic_order": "none"}, "notes_on_the_results": {"notes": ["Aligned by the mean electrostatic potential, HSE06's valence-band top lies 0.70 eV below r²SCAN's, and its conduction-band bottom 0.61 eV above r²SCAN's, whose gap is 3.90 eV with the supercell's settings. Unless it is said below, a deep level stays put while those edges move, so its depth changes by that edge's shift.", "The formation energies and levels are from single points in our DFT code with r²SCAN, at the same k-point, on the structures that VASP relaxed: the perfect cell's and the defect's at a charge of +1, and also as the trapped electron distorts it. The elements' energies are our DFT code's too, as the chemical potentials are. The structures, the spins, the orbitals that decide which states count and the relaxation that follows a capture are VASP's. So are r²SCAN's own gap and band edges above, and the energy by which the perfect crystal traps a carrier, which therefore compares only roughly with the energies here.", "At the level (+1/0) the electron is localised on a single Ti (one with 6 O neighbours). Its energy is taken from the orbital that it fills, in the distorted cell with that orbital empty, since r²SCAN would spread it out, and moves with the conduction-band bottom from r²SCAN to HSE06. It isn't known whether the defect can turn negative, since no starting structure put a second electron into the first one's distortion.", "At a charge of +1, it has 6 O at 2.27 to 2.63 Å, where Ca had 6 O at 2.24 to 2.49 Å. At a charge of 0 the defect has the localised electron. 84% of its orbital is on one Ti. The Ti's 6 bonds to O, of 1.94 to 2.05 Å, lengthen by between 0.00 and 0.18 Å.", "These energies put the crystal 74 meV per atom above its competing phases of other formulas, so it is taken as level with them, which narrows the chemical potentials' range or fixes them.", "At a charge of 0 the defect can capture a hole from the valence-band top, which frees 4.18 eV. The atoms then move, by 1.3 amu^½ Å in mass-weighted distance, and give 0.93 eV to phonons, so the emission peaks at 3.25 eV. Of that relaxation, 0.35 eV is the correction for the cell's size, mostly for the ions' polarisation beyond it. The motion and its forces are only those within the cell. By the forces that set off that motion, the phonons' mean energy is 71 meV, and so the Huang–Rhys factor is 13. That makes the band 0.60 eV wide at half its height in the cold, and 0.65 eV at 300 K. The two states' parabolas cross 2.8 eV up, which is the classical barrier to capture without light. Any error in HSE06's gap passes into these energies. Stiff modes rule the phonons' mean energy, so the Huang–Rhys factor is a lower bound. The hole is taken from its band's edge, though by this method it first traps itself in this crystal, by 0.67 eV, which would lower the zero-phonon line by as much. In our tests in GaN, this method's emission peaks were 0.15 to 0.9 eV too low.", "Where La has a partly filled d or f shell, its levels are less sure, since r²SCAN misplaces such a shell. At a charge of −1 the extra electrons spread widely from each of the search's usual starting structures that settled in PBEsol, whose conduction band lies too low. A DX centre isn't ruled out.", "By this method an electron also traps itself in the perfect crystal, by 0.83 eV, so no more than the rest of its depth binds it to the defect.", "O₂ is taken as no richer than at 1000 K and 1 bar, and all else is at 0 K. With the Fermi level less than 3.17 eV above the valence-band top its energy is below zero, so it would form until it had pushed the Fermi level back. No growth is in equilibrium with so unstable a crystal. Its own atoms' chemical potentials are on average 0.07 eV higher than those that are used, and one element's may be many times that, which would shift the formation energies, but not the levels."]}, "run_times": {"this_property": ["Our DFT code, r²SCAN single point (10 atoms, 98 k-points): 8 s on 4 vCPUs (Intel Xeon).", "Our DFT code, HSE06 single point with band energies (10 atoms, 50 k-points, bands at 3 k-points): 33 s on 16 vCPUs (AMD EPYC).", "Our DFT code, r²SCAN single point with band energies (10 atoms, 196 k-points, bands at 4 k-points): 16 s on 4 vCPUs (AMD EPYC).", "Our DFT code, r²SCAN DFPT Γ-point phonons, permittivity and Born charges with their ground state (10 atoms, 98 k-points, further k-points of its own for the field's response): 20 s on 16 vCPUs (AMD EPYC).", "pydefect, finite-size charge corrections, 18 runs: 1 to 3 s each on 4 vCPUs (AMD EPYC), summing to 39 s.", "Our DFT code, r²SCAN single point, 3 runs (60 atoms, 1 k-point): from 12 s to 20 s (charged cell) on 4 vCPUs (Intel Xeon), summing to 51 s.", "Our DFT code, r²SCAN single point with band energies (10 atoms, 196 k-points, bands at 16 k-points): 13 s on 4 vCPUs (Intel Xeon).", "Its runs, timed or not, include those on the perfect crystal, and any on an element, but not those behind its hull of competing phases."]}}